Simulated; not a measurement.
{"formula": "SrCrSn(PO4)3", "space_group": "R-3", "property": "magnetic ground state among collinear orders", "method": {"name": "r²SCAN+U (U = 1 eV on Cr)", "program": "dft", "known_error": "On oxides and halides with a U in our tests, it told rightly whether a magnet has a net moment or is an antiferromagnet in 158 of 184, missed measured ordered moments by 0.3 μB on average, and gave an order to 10 of 11 that really have none. Its competing phases and elements may have used one too. Put on one zero, their energies agreed within 0.13 meV per atom in nine of ten, but about one magnetic run in fifty ended in another state."}, "notes": ["The moments are spins alone, and a site's is that within a sphere whose radius is about 0.4 of its atom's shortest bond.", "The values with spin–orbit coupling rest on a further run, with no atom moved and the spins started along c. All the others leave it out.", "In our tests on oxides, the gap in r²SCAN with a U missed measured ones by 0.5 eV on average, and was about as often too wide as too narrow."], "caution": "Some of these results are doubtful; see the notes after them.", "structure": {"cell": {"a": 8.344, "c": 22.941}, "sites": [["Sr", "3a", 0, 0, 0], ["Sr", "3b", 0, 0, 0.5], ["Cr", "6c", 0, 0, 0.1511], ["Sn", "6c", 0, 0, 0.352], ["P", "18f", 0.004, 0.2916, 0.7522], ["O", "18f", 0.0174, 0.2145, 0.6924], ["O", "18f", 0.0273, 0.8308, 0.5881], ["O", "18f", 0.0703, 0.8489, 0.1986], ["O", "18f", 0.0706, 0.8629, 0.9049]], "relaxed_in": "r²SCAN+U (U = 1 eV on Cr)", "starting_structure": "a calculated one from the Open Quantum Materials Database"}, "values": {"magnetic_order": "antiferromagnetic", "kind_of_order_is_decided_in_this_method": true, "net_moment_μB_per_formula_unit": 0.0, "site_moments_μB": {"Cr": [2.44, -2.44]}, "with_spin_orbit": {"sizes_of_spin_moments_μB": {"Cr": 2.44}}, "without_it_on_the_same_k_points": {"sizes_of_spin_moments_μB": {"Cr": 2.44}}, "list_of_orders": [{"order": "the ground state's order (spins opposed in all of the Cr–Cr pairs at 4.87 Å and all at 6.93 Å)", "energy_meV_per_magnetic_atom": -1.3}, {"order": "spins opposed in all of the Cr–Cr pairs at 4.87 Å and none at 6.93 Å", "energy_meV_per_magnetic_atom": -1.3}, {"order": "spins opposed in 2/3 of the Cr–Cr pairs at 4.87 Å and all at 6.93 Å", "energy_meV_per_magnetic_atom": -0.9}, {"order": "spins opposed in 2/3 of the Cr–Cr pairs at 4.87 Å and none at 6.93 Å", "energy_meV_per_magnetic_atom": -0.9}, {"order": "parallel spins", "energy_meV_per_magnetic_atom": 0}]}, "ground_state": {"method": "r²SCAN+U", "program": "dft", "energy_above_hull_meV_per_atom": 3}, "notes_on_the_results": {"notes": ["By their coarse meshes of k-points, the list's energies can be several meV off.", "Spins are opposed in all of the Cr–Cr pairs at 4.87 Å and in all at 6.93 Å. The spins form alternating (012) layers, 2.4 to 3.7 Å apart.", "This is the lowest state found from nine collinear starts. The list's distances and energies, per Cr, are from rougher runs with fewer k-points, on the structure relaxed from parallel spins. With the full k-points, and relaxed only where that promised a gain, this state lies 1.3 meV per Cr below parallel spins. Relaxing this order promised next to no gain, so its structure is the one to which the parallel start relaxed. The list leaves out further states, from −0.4 up."]}}